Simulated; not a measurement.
{"formula": "Mg6ZnFeO8", "space_group": "Cmmm", "property": "magnetic ordering temperature, exchange couplings and magnons", "method": {"name": "r²SCAN linear response, with a classical Monte Carlo", "program": "The DFT code and UppASD 6.0.2"}, "notes": ["The spins are turned slightly, with all the electrons free to relax, and the energy is mapped on E = −Σ J e·e over pairs of unit vectors, so a positive J favours parallel spins.", "The magnons are from linear spin-wave theory without anisotropy.", "The response leaves out the U with which the crystal was relaxed.", "The Curie–Weiss temperature is much rougher than an ordering temperature, and can have the wrong sign where couplings compete.", "A coupling's neighbours are the number of such pairs that an atom of its first site has, on average.", "With the same couplings, quantum spins S would have mean-field and Curie–Weiss temperatures (S + 1)/S times as large as these classical ones.", "The remaining notes are on the crystal's structure and ground state.", "In our tests on oxides, the gap in r²SCAN with a U missed measured ones by 0.5 eV on average, and was about as often too wide as too narrow.", "r²SCAN+U can choose the wrong magnetic order, or give one to a crystal that really has none.", "With a U, an order of the d orbitals can distort a crystal far more than it really does."], "caution": "Some of these results are doubtful; see the notes after them.", "values": {"neel_temperature_K": 143, "mean_field_temperature_K": 291, "curie_weiss_temperature_K": -280, "model_keeps_the_order": true, "magnon_bandwidth_meV": 40, "fastest_magnon_speed_km_per_s": 18, "slowest_magnon_speed_km_per_s": 2.8, "mean_spins_with_what_they_induce_μB": {"Fe": 3.91}, "chief_couplings": [{"pair": "Fe–Fe", "distance_Å": 4.23, "neighbours": 4, "spins": "opposed", "J_meV": -18.4}, {"pair": "Fe–Fe", "distance_Å": 5.97, "neighbours": 2, "spins": "parallel", "J_meV": -0.22}, {"pair": "Fe–Fe", "distance_Å": 8.46, "neighbours": 4, "spins": "parallel", "J_meV": 0.5}, {"pair": "Fe–Fe", "distance_Å": 9.49, "neighbours": 8, "spins": "opposed", "J_meV": -0.02}]}, "structure": {"cell": {"a": 5.967, "b": 5.992, "c": 8.492}, "sites": [["Mg", "2a", 0, 0, 0], ["Mg", "2d", 0, 0, 0.5], ["Mg", "8m", 0.25, 0.25, 0.2483], ["Zn", "2b", 0.5, 0, 0], ["Fe", "2c", 0.5, 0, 0.5], ["O", "4e", 0.25, 0.25, 0], ["O", "4f", 0.25, 0.25, 0.5], ["O", "4k", 0, 0, 0.2505], ["O", "4l", 0, 0.5, 0.2463]], "relaxed_in": "r²SCAN+U (U = 2.5 eV on Fe)", "starting_structure": "a calculated one from the Materials Project"}, "ground_state": {"method": "r²SCAN+U", "program": "dft", "energy_above_hull_meV_per_atom": 20, "magnetic_order": "antiferromagnetic"}, "notes_on_the_results": {"notes": ["In this calculation it is an insulator.", "All of one atom's couplings add up to: Fe +75.3 meV. In such a sum each counts as positive where it favours this order. The model fades them out between 7 and 14 Å, and each sum is of the faded ones, though the chief couplings are given whole. In the model, parallel spins lie 74 meV per spin above this order, with the structure held.", "In the model this order is stable against every small turn, so no spiral, canting or other order lies lower.", "In one direction its order has next to no stiffness, since its layers or chains are hardly coupled or since couplings cancel, and a lone layer or chain of such spins never quite orders. So the Monte Carlo's figure is only an estimate: the temperature at which the order spreads across the finite sample that was simulated, or across one of its layers. Whether and where the real crystal orders would depend on its anisotropy and on quantum fluctuations, which are left out.", "The response is on a k-mesh of 64 points, with a smearing of 0.05 eV.", "For Cr, Mn, Fe and Ni, r²SCAN's couplings are usually too strong (judging by Alaei et al., arXiv:2504.15764). Classical spins order too low, which partly hides that in the temperature.", "The remaining notes are on the crystal's structure and ground state.", "The crystal's structure is within 0.1 Å of space group P4/mmm.", "The crystal's relaxation began in space group P4/mmm with 16 atoms in the primitive cell, and didn't keep that symmetry.", "The lowest calculated mixture of competing phases rests on the fitted energy of Fe, with which that metal's compounds are usually off by 0.1 eV for each of its atoms, and seldom by over 0.3. Alloys and other metal-rich compounds of Fe are left out in r²SCAN+U, and one of them might lower the mixture."]}, "run_times": {"this_property": ["r²SCAN single point (32 atoms, 72 k-points, spin-polarised, light settings): 17 s on 16 vCPUs (AMD EPYC).", "r²SCAN single point with exchange couplings (32 atoms, 64 k-points, spin-polarised): 92 s on 16 vCPUs (Intel Xeon).", "UppASD, classical Heisenberg Monte Carlo temperature scan with the model's ground state and spin waves (2 spins and 78 couplings per cell, supercells of some thousands of spins): 2.1 min on 2 vCPUs (AMD EPYC).", "Together these used 33 vCPU-minutes."]}}